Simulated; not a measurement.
{"formula": "La2RuZn2", "space_group": "C2/m", "property": "optical response and colour of a metal", "method": {"name": "r²SCAN", "program": "dft", "known_error": "In our tests on 21 metals, its reflectance near 633 nm missed the measured one by 4 percentage points in the median, but by 19 to 28 in copper, TiN and AuAl₂, and in an earlier test by 38 in VN."}, "notes": ["The spectrum is that of independent particles, without local fields or spin–orbit coupling. The free electrons' damping isn't calculated, but taken as 0.1 eV. The transitions between bands are smeared by 0.1 eV, and their lifetimes, which would smooth peaks and dips, are left out.", "A reflectance is a flat surface's at normal incidence, and the colour is that of its mirror reflection in daylight. They and ε are means over polarisations. The film is free-standing and has that mean ε, and the sunlight is AM1.5G. The sphere is far smaller than the wavelength, and a value for a range is a mean over photon energy.", "r²SCAN misplaces the f levels of La, so the transitions from or to them are unreliable.", "The lowest plasmon is taken as the first energy at which ε₁ rises through zero with an ε₂ under 2, or under 5 if that zero is sharp. The strongest peak of energy loss can lie far higher. Over 8 eV ε₁ often grazes zero, so the plasmon can be many eV wide, and another zero could have counted. Its energy hasn't been tested against measurement."], "structure": {"cell": {"a": 11.505, "b": 3.922, "c": 12.166, "beta": 117.73}, "sites": [["La", "4i", 0.0817, 0, 0.3587], ["La", "4i", 0.2146, 0, 0.1236], ["Ru", "4i", 0.2754, 0, 0.7], ["Zn", "4i", 0.3825, 0, 0.4124], ["Zn", "4i", 0.4935, 0, 0.1114]], "relaxed_in": "r²SCAN", "starting_structure": "a calculated one from the Alexandria database"}, "values": {"unscreened_plasma_energy_of_free_electrons_eV": 2.75, "least_unscreened_plasma_energy_over_polarisations_eV": 2.2, "polarisation_of_plasmon_and_onset": "in the direction in which the crystal conducts best", "lowest_plasmon_eV": 12.11, "interband_onset_eV": null, "reflectance_percent": {"450 nm": 56, "550 nm": 58, "633 nm": 59, "650 nm": 59}, "permittivity_at_633_nm": {"ε1": -4.1, "ε2": 22}, "interband_ε2": {"0.5 eV": 71, "0.75 eV": 46, "1 eV": 37, "1.25 eV": 32, "1.5 eV": 30, "2 eV": 22, "3 eV": 12, "5 eV": 5.8}, "plasmonic_quality_−ε1/ε2_at_633_nm": 0.18, "colour_CIELAB": {"L*": 81, "a*": 0, "b*": 2, "C*": 2}, "sunlight_absorbed_by_an_opaque_piece_percent": 40, "daylight_through_a_10_nm_film_percent": 22, "width_of_hyperbolic_range_eV": 0.0, "absorption_of_a_small_sphere_in_water_um2_per_um3": {"400 to 700 nm": 16, "700 to 1350 nm": 4.7}, "mean_interband_ε2_from_800_to_2500_nm": 40}, "ground_state": {"method": "r²SCAN", "program": "dft", "energy_above_hull_meV_per_atom": 48, "magnetic_order": "none"}, "notes_on_the_results": {"notes": ["The free electrons' plasma energy is 2.75 eV (3.2 along b, 2.8 at 13° from c and 2.2 at 41° from a). The plasmon is given for light polarised in the direction in which the crystal conducts best. That polarisation's ε₁ first rises through zero at 0.81 eV, but with an ε₂ of 49 that is too damped to count as a plasmon. The lowest zero that is sharp, or has little loss, is the plasmon at 12.11 eV.", "For light polarised in the direction in which the crystal conducts best, the ε₂ of the transitions between bands is already over 1 at 0.3 eV, the lowest energy that is looked at, so no onset is given. A clear window, in which it stays under 1 just above the plasmon, is looked for only where the plasmon lies under 5 eV.", "At 633 nm, depending on the polarisation, the reflectance runs from 56 to 63%, a contrast of 7 points.", "The absorption of a small sphere of it in water has no strong, clear peak between 0.5 and 5 eV, but rises to 85 μm² per μm³ by 5 eV. The sphere's plasmon needs ε₁ near −3.5 and a small ε₂.", "From 0.82 eV to 1.77 eV, ε₁ is negative for one polarisation and positive for another, and that is the widest of several such stretches. But to count as hyperbolic it has to be larger in size than ε₂ in both, and no such range is 0.05 eV wide. Within that stretch it comes nearest at 1.60 eV, where ε is −4.2 + 27i at 55° from a and 3.9 + 26i at 27° from c."]}, "run_times": {"this_property": ["r²SCAN single point with independent-particle optics (10 atoms, 288 k-points, 144-point k-mesh for the optics, 191 bands, k·p interpolation between the k-points): 66 s on 16 vCPUs (AMD EPYC)."]}}